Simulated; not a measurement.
{"formula": "Sr2Ca2Mn3FeO12", "space_group": "Pm", "property": "electric field gradients and quadrupole couplings", "method": {"name": "r²SCAN+U (U = 1.7 eV on Mn and 2.5 eV on Fe)", "program": "dft", "known_error": "In our tests on 74 crystals, none a known magnet or with a U, 83 quadrupole couplings lay typically 10% from the measured ones, but small ones can be far off, and in four salts with nearly degenerate d orbitals Fe's Mössbauer splittings were mostly 1.6 to 3 times too large."}, "notes": ["The gradients are for atoms at rest. Vzz is the tensor's principal value of largest size. A coupling is the size of eQVzz/h, for the isotope's tabulated quadrupole moment Q (Stone, IAEA, INDC(NDS)-0833, 2021). A site's number counts its element's sites in the structure's order.", "The gradients are those of the magnetic state, whose order, uneven filling of the orbitals or slight distortion can give a site a gradient or an asymmetry that the structure's symmetry forbids. Where it makes a site's atoms differ, the largest is given. An NQR line leaves out the hyperfine field of that order, which would split it.", "The remaining notes are on the crystal's structure and ground state.", "r²SCAN+U can choose the wrong magnetic order, or give one to a crystal that really has none."], "caution": "Some of these results are doubtful; see the notes after them.", "structure": {"cell": {"a": 7.577, "b": 7.536, "c": 7.577, "beta": 90.03}, "sites": [["Sr", "1a", 0.0124, 0, 0.0004], ["Sr", "1a", 0.5101, 0, 0.0007], ["Sr", "1b", 0, 0.5, 0], ["Sr", "1b", 0.4917, 0.5, 0.5003], ["Ca", "1a", 0.0055, 0, 0.5004], ["Ca", "1a", 0.5027, 0, 0.5001], ["Ca", "1b", -0.0161, 0.5, 0.4996], ["Ca", "1b", 0.5023, 0.5, 0.0003], ["Mn", "2c", 0.2516, 0.2505, 0.2528], ["Mn", "2c", 0.2514, 0.2505, 0.7477], ["Mn", "2c", 0.7506, 0.2497, 0.2521], ["Fe", "2c", 0.7505, 0.2497, 0.7483], ["O", "1a", 0.2769, 0, 0.2264], ["O", "1a", 0.2748, 0, 0.7744], ["O", "1a", 0.7194, 0, 0.2726], ["O", "1a", 0.7246, 0, 0.7302], ["O", "1b", 0.2179, 0.5, 0.2873], ["O", "1b", 0.2192, 0.5, 0.7135], ["O", "1b", 0.7802, 0.5, 0.2436], ["O", "1b", 0.774, 0.5, 0.7574], ["O", "2c", 0.0012, 0.2218, 0.2742], ["O", "2c", 0.0027, 0.2252, 0.7267], ["O", "2c", 0.2757, 0.2153, 0.4999], ["O", "2c", 0.2374, 0.277, 0.0009], ["O", "2c", 0.4987, 0.2786, 0.7711], ["O", "2c", 0.5005, 0.2812, 0.2295], ["O", "2c", 0.7684, 0.2364, 0.0018], ["O", "2c", 0.732, 0.2639, 0.4993]], "relaxed_in": "r²SCAN+U (U = 1.7 eV on Mn and 2.5 eV on Fe)", "starting_structure": "a calculated one from the Materials Project"}, "values": {"sites": {"Sr1": {"Vzz_1e21_V_per_m2": -1.22, "asymmetry": 0.83, "isotope": "87Sr", "quadrupole_coupling_size_MHz": 9.0, "highest_NQR_line_MHz": 1.41}, "Sr2": {"Vzz_1e21_V_per_m2": 5.05, "asymmetry": 0.27, "isotope": "87Sr", "quadrupole_coupling_size_MHz": 37.2, "highest_NQR_line_MHz": 6.17}, "Sr3": {"Vzz_1e21_V_per_m2": -6.08, "asymmetry": 0.1, "isotope": "87Sr", "quadrupole_coupling_size_MHz": 44.9, "highest_NQR_line_MHz": 7.47}, "Sr4": {"Vzz_1e21_V_per_m2": -1.15, "asymmetry": 0.63, "isotope": "87Sr", "quadrupole_coupling_size_MHz": 8.51, "highest_NQR_line_MHz": 1.37}, "Ca1": {"Vzz_1e21_V_per_m2": 3.78, "asymmetry": 0.1, "isotope": "43Ca", "quadrupole_coupling_size_MHz": 3.73, "highest_NQR_line_MHz": 0.799}, "Ca2": {"Vzz_1e21_V_per_m2": -3.17, "asymmetry": 0.14, "isotope": "43Ca", "quadrupole_coupling_size_MHz": 3.12, "highest_NQR_line_MHz": 0.668}, "Ca3": {"Vzz_1e21_V_per_m2": 2.96, "asymmetry": 0.2, "isotope": "43Ca", "quadrupole_coupling_size_MHz": 2.92, "highest_NQR_line_MHz": 0.624}, "Ca4": {"Vzz_1e21_V_per_m2": 4.21, "asymmetry": 0.1, "isotope": "43Ca", "quadrupole_coupling_size_MHz": 4.16, "highest_NQR_line_MHz": 0.89}, "Mn1": {"Vzz_1e21_V_per_m2": -0.56, "asymmetry": 0.4, "Vzz_axis": "at 78° to its shortest bond (to O)", "isotope": "55Mn", "quadrupole_coupling_size_MHz": 4.47, "highest_NQR_line_MHz": 1.3}, "Mn2": {"Vzz_1e21_V_per_m2": -1.85, "asymmetry": 0.78, "Vzz_axis": "towards a neighbouring O", "isotope": "55Mn", "quadrupole_coupling_size_MHz": 14.8, "highest_NQR_line_MHz": 4.06}, "Mn3": {"Vzz_1e21_V_per_m2": -1.9, "asymmetry": 0.87, "Vzz_axis": "along c (towards a neighbouring O)", "isotope": "55Mn", "quadrupole_coupling_size_MHz": 15.2, "highest_NQR_line_MHz": 4.11}, "Fe": {"Vzz_1e21_V_per_m2": null}, "O1": {"Vzz_1e21_V_per_m2": 11.9, "asymmetry": 0.02, "isotope": "17O", "quadrupole_coupling_size_MHz": 7.35, "highest_NQR_line_MHz": 2.2}, "O2": {"Vzz_1e21_V_per_m2": 11.3, "asymmetry": 0.09, "isotope": "17O", "quadrupole_coupling_size_MHz": 7.01, "highest_NQR_line_MHz": 2.1}, "O3": {"Vzz_1e21_V_per_m2": 11.0, "asymmetry": 0.15, "isotope": "17O", "quadrupole_coupling_size_MHz": 6.83, "highest_NQR_line_MHz": 2.04}, "O4": {"Vzz_1e21_V_per_m2": 13.4, "asymmetry": 0.06, "isotope": "17O", "quadrupole_coupling_size_MHz": 8.28, "highest_NQR_line_MHz": 2.48}, "O5": {"Vzz_1e21_V_per_m2": 11.3, "asymmetry": 0.23, "isotope": "17O", "quadrupole_coupling_size_MHz": 7.02, "highest_NQR_line_MHz": 2.08}, "O6": {"Vzz_1e21_V_per_m2": 10.9, "asymmetry": 0.24, "isotope": "17O", "quadrupole_coupling_size_MHz": 6.74, "highest_NQR_line_MHz": 2.0}, "O7": {"Vzz_1e21_V_per_m2": 11.3, "asymmetry": 0.06, "isotope": "17O", "quadrupole_coupling_size_MHz": 6.98, "highest_NQR_line_MHz": 2.09}, "O8": {"Vzz_1e21_V_per_m2": 13.6, "asymmetry": 0.09, "isotope": "17O", "quadrupole_coupling_size_MHz": 8.41, "highest_NQR_line_MHz": 2.52}, "O9": {"Vzz_1e21_V_per_m2": 11.3, "asymmetry": 0.05, "isotope": "17O", "quadrupole_coupling_size_MHz": 7.02, "highest_NQR_line_MHz": 2.1}, "O10": {"Vzz_1e21_V_per_m2": 12.0, "asymmetry": 0.04, "isotope": "17O", "quadrupole_coupling_size_MHz": 7.44, "highest_NQR_line_MHz": 2.23}, "O11": {"Vzz_1e21_V_per_m2": 11.3, "asymmetry": 0.06, "isotope": "17O", "quadrupole_coupling_size_MHz": 7.01, "highest_NQR_line_MHz": 2.1}, "O12": {"Vzz_1e21_V_per_m2": 11.6, "asymmetry": 0.11, "isotope": "17O", "quadrupole_coupling_size_MHz": 7.16, "highest_NQR_line_MHz": 2.14}, "O13": {"Vzz_1e21_V_per_m2": 12.2, "asymmetry": 0.12, "isotope": "17O", "quadrupole_coupling_size_MHz": 7.56, "highest_NQR_line_MHz": 2.26}, "O14": {"Vzz_1e21_V_per_m2": 11.4, "asymmetry": 0.11, "isotope": "17O", "quadrupole_coupling_size_MHz": 7.08, "highest_NQR_line_MHz": 2.12}, "O15": {"Vzz_1e21_V_per_m2": 12.4, "asymmetry": 0.05, "isotope": "17O", "quadrupole_coupling_size_MHz": 7.66, "highest_NQR_line_MHz": 2.3}, "O16": {"Vzz_1e21_V_per_m2": 12.5, "asymmetry": 0.08, "isotope": "17O", "quadrupole_coupling_size_MHz": 7.73, "highest_NQR_line_MHz": 2.32}}}, "ground_state": {"method": "r²SCAN+U", "program": "dft", "energy_above_hull_meV_per_atom": 40, "magnetic_order": "ferrimagnetic"}, "notes_on_the_results": {"notes": ["In 10²¹ V/m², Vzz comes out as +0.86 (asymmetry 0.92) at Fe. That isn't given as a value, since it changes much with the k-points.", "By Löwdin's projections, Mn1's d orbitals hold 4.98 electrons, and dxy + dx²−y² − (dxz + dyz)/2 − dz² is −0.02, with z along the axis of Vzz; Mn2's d orbitals hold 4.98 electrons, and dxy + dx²−y² − (dxz + dyz)/2 − dz² is −0.05, with z along the axis of Vzz; Mn3's d orbitals hold 4.98 electrons, and dxy + dx²−y² − (dxz + dyz)/2 − dz² is −0.05, with z along the axis of Vzz. These counts move charge from anions to cations, so they compare only between sites with like neighbours, and to about 0.03 electron. A positive imbalance makes Vzz more positive, but uneven p orbitals, which aren't counted, often outweigh it.", "At Sr1, Sr2, Sr3, Sr4, Ca1, Ca2, Ca3, Ca4, O1, O2, O3, O4, O5, O6, O7, O8, O9, O10, O11, O12, O13, O14, O15 and O16, a coarser mesh of k-points may change the gradient by up to a quarter, or by 0.04 × 10²¹ V/m² where it is small.", "Where the asymmetry is near 1, Vzz's sign and axis say little.", "The remaining notes are on the crystal's structure and ground state.", "The electrons with a U may settle in several states, and this is the lowest that a search found in this cell.", "The crystal comes out as a metal with its U, which suits insulators: a U favours moments, and an order of charges or orbitals that would open a gap can be missed."]}, "run_times": {"this_property": ["r²SCAN+U single point with electric field gradients, 2 runs (40 atoms, spin-polarised): 3.8 min (128 k-points) and 7.7 min (250 k-points) on 16 vCPUs (Intel Xeon).", "r²SCAN+U single point (40 atoms, 200 k-points, spin-polarised): 4.4 min on 16 vCPUs (AMD EPYC).", "Together these used 4.3 vCPU-hours."]}}